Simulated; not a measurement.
{"material": "amorphous SiO₂/largely crystalline HfO₂ with an oxide layer of 50% C and 50% Gd", "family": "dipole layers between amorphous silica and largely crystalline hafnia", "design": {"dopant": "Gd", "codopant": "C", "share": 50}, "added_cations_1e14_per_cm2": {"C": 3.63, "Gd": 3.63}, "method": "Learned potentials made this structure. NEP89 quenched the two films, and PET-MAD relaxed them, and then, with every mass set to 25 u, melted the middle of the stack at 5000 K, held it at 3200 K for 4.5 ps, cooled it to 1400 K in 9 ps and then to 100 K, and relaxed it. r²SCAN in VASP at 420 eV (PAW, Γ point, dipole correction) then relaxed it for up to 12 steps, towards 0.12 eV/Å. Atoms tagged 0 stayed where the potentials put them, and those tagged 2 moved as one body. A threshold shift is the vacuum step of a blank, which is the same stack with a layer of HfO₂, less this stack's. The learned potential is poor for open 4f shells, so it melted Y in place of Gd, and only the DFT relaxation tells the two apart. There Gd is trivalent, with its 4f electrons held in the core, so their levels are left out of the gap. In trials with C alone, no chain of bonds joined the silica to the hafnia in 12 of 16 cells. The shift of such a cell is that of two separate faces with the oxide between them, and not of a bonded gate stack. About half of the carbon was free CO₂. Our DFT code has no PAW file of Eu, Gd or Yb with 4f in the core, so VASP calculated these cells. The undoped ones are our DFT code's.", "check_against_measurements": "This method missed its check: for six elements, differences between mean shifts were 0.32 V off, where 0.25 was allowed and predicting no change gives 0.44. That supports a large change's direction, and not its size. The other quantities are unchecked. No measured shift was compared for C. Measured with Gd alone, in other stacks: about −0.35 V from a cap of unknown dose, though +0.11 V without the gate's silicon overlayer (Caraveo-Frescas et al., Applied Physics Letters, 2012).", "limits": "There is no silicon channel, gate metal or fixed charge, and the layer was put at the interface by hand. The potentials have no explicit long-range electrostatics. PET-MAD's energies favour large dipoles more than r²SCAN's do, so it probably exaggerates differences between layers. The slab's free faces can set its gap. The melt's height is fixed by an assumed volume for each oxide, which the added thickness mostly repeats.", "note": "This is one small glass. Its step scatters from glass to glass by 0.6 to 1.2 V, depending on the layer, so only the mean of many is a prediction. A state's shares are of its weight inside VASP's PAW spheres, and another division would give other shares.", "zero_of_the_shifts": "The blank only adds HfO₂ to HfO₂, which should shift nothing, yet its vacuum step lies 0.26 ± 0.05 V from that of the stack with no layer, for an unknown cause. So the zero of these shifts is unsure by about that much, and those from the blank were mostly more negative than the measured ones.", "threshold_shift_of_all_cells_V": {"mean": -0.53, "standard_error": 0.09, "cells": 125, "mean_from_the_stack_with_no_layer": -0.276}, "r2SCAN": {"vacuum_step_hafnia_less_silica_eV": -1.495, "slab_gap_eV": 4.205, "highest_filled_state_shares": {"O": 0.95, "Si": 0.0, "Hf": 0.05, "C": 0.0, "Gd": 0.0}, "lowest_empty_state_shares": {"O": 0.16, "Si": 0.0, "Hf": 0.76, "C": 0.02, "Gd": 0.06}, "threshold_shift_V": 0.204, "largest_force_left_eV_per_angstrom": 0.195, "dopants": {"C": {"effective_coordination_number": 2.89, "oxygen_bond_angstrom": 1.284, "share_of_its_oxygens_on_Si": 0.0, "share_of_its_oxygens_on_Hf": 0.75}, "Gd": {"effective_coordination_number": 4.91, "oxygen_bond_angstrom": 2.273, "share_of_its_oxygens_on_Si": 0.16, "share_of_its_oxygens_on_Hf": 0.79}}, "Si_O_Si_bridges": 44, "oxygens_on_one_Si": 8, "O_O_bonds": 0}, "structure_from_the_learned_potentials": {"cell_angstrom": [10.5, 10.5, 30.0], "elements": "O Si O Si O O O Si Si Si Si O O O O O O O Si O O O O O O O O Si Si O O O Si Si Si Si O O O O O Si O Si Si O O Si O O O Si Si Si O O Si O O O O O O O O O O Si Si O O Si O O O Hf Hf O O O O Hf Hf O O Hf O O O Hf Hf O Hf O O O O O O Hf Hf Hf O Hf Hf O O O O O O O O O Hf Hf Hf O O O O Hf Hf O O O Hf O O Hf O Hf Hf O Hf O O O O Hf O O O O O O O O C O O O Gd C O Gd O Gd O C C O O O O Gd", "tags": "0001110010001000011100110010001011000011000011100001111111001111101111101221112211222212211111211122221112111111111222212222221111212121221222221111111111111111111111", "positions_angstrom": [[5.39, 8.342, 5.919], [2.246, 3.444, 6.003], [2.34, 6.485, 7.987], [2.348, 9.038, 11.678], [9.032, 5.347, 10.702], [6.259, 9.511, 13.118], [1.194, 2.421, 5.286], [0.856, 8.887, 6.502], [7.641, 4.727, 10.169], [4.861, 2.137, 6.618], [2.404, 6.354, 6.358], [0.125, 1.775, 7.611], [9.751, 9.614, 10.36], [1.341, 10.381, 6.064], [5.27, 7.155, 8.235], [6.27, 3.005, 6.63], [5.158, 4.375, 8.478], [3.088, 3.945, 9.763], [1.828, 1.492, 11.307], [5.414, 6.748, 13.111], [3.773, 2.955, 5.711], [7.704, 4.504, 8.514], [8.802, 10.164, 12.732], [3.853, 5.446, 11.706], [3.962, 6.274, 5.99], [1.108, 8.76, 8.099], [2.322, 8.124, 10.296], [6.443, 4.4, 7.482], [5.823, 9.786, 6.533], [7.312, 9.922, 5.944], [7.277, 10.295, 10.598], [1.628, 7.661, 5.763], [2.233, 9.156, 16.1], [6.256, 2.754, 11.76], [0.986, 2.712, 8.591], [5.941, 8.342, 9.09], [6.418, 5.698, 6.49], [5.719, 9.681, 8.162], [0.353, 1.106, 11.904], [0.829, 9.071, 12.309], [4.353, 1.982, 8.169], [0.433, 1.247, 6.107], [5.031, 0.62, 6.06], [8.786, 10.09, 6.497], [10.172, 10.115, 11.864], [5.269, 7.9, 10.584], [3.403, 8.432, 12.713], [1.553, 7.498, 9.001], [9.752, 8.802, 6.234], [9.444, 0.815, 5.645], [1.853, 4.984, 5.668], [2.681, 4.354, 11.262], [0.046, 5.226, 10.177], [5.214, 6.485, 11.476], [2.463, 2.87, 11.985], [2.726, 0.134, 11.424], [7.259, 10.426, 12.246], [5.102, 2.562, 10.612], [0.121, 3.906, 9.238], [8.699, 10.322, 8.112], [7.574, 8.224, 9.218], [5.757, 3.688, 12.96], [3.012, 2.577, 17.428], [0.269, 6.641, 9.446], [1.613, 1.759, 9.725], [2.088, 3.343, 7.602], [1.23, 5.086, 11.3], [8.36, 9.63, 9.541], [4.422, 3.172, 9.27], [7.522, 3.292, 10.898], [6.751, 1.425, 12.524], [5.295, 6.881, 6.633], [8.881, 4.735, 19.629], [7.739, 0.57, 24.71], [7.411, 9.32, 22.897], [0.718, 1.816, 16.709], [4.841, 8.584, 14.078], [8.468, 8.319, 16.233], [10.18, 0.575, 24.659], [4.883, 9.327, 22.701], [1.398, 10.473, 16.567], [4.68, 3.949, 17.852], [1.049, 4.07, 23.186], [2.488, 4.069, 24.712], [4.93, 7.575, 24.659], [8.885, 5.82, 24.286], [6.599, 4.125, 20.999], [7.739, 4.07, 24.714], [2.162, 2.32, 22.898], [0.025, 2.324, 20.512], [4.559, 7.193, 17.954], [0.535, 6.499, 18.671], [7.01, 6.067, 20.089], [2.606, 4.427, 14.59], [2.489, 0.569, 24.712], [3.539, 9.559, 15.25], [6.223, 7.636, 21.033], [8.635, 1.653, 20.243], [7.411, 2.322, 22.899], [3.634, 5.82, 24.287], [3.635, 9.319, 24.286], [6.299, 4.072, 23.187], [1.395, 7.954, 15.441], [0.048, 5.957, 20.553], [4.895, 9.231, 20.518], [2.161, 9.32, 22.897], [2.694, 8.309, 17.551], [1.143, 7.537, 21.079], [3.724, 7.552, 19.79], [10.123, 3.271, 18.538], [0.806, 4.116, 21.032], [3.546, 5.591, 17.108], [8.246, 4.068, 17.612], [0.543, 0.541, 21.057], [9.212, 7.747, 18.252], [1.048, 0.57, 23.186], [8.885, 2.321, 24.287], [10.18, 4.076, 24.656], [10.134, 2.327, 22.702], [8.909, 7.196, 20.33], [7.74, 7.57, 24.711], [1.049, 7.57, 23.184], [8.884, 9.32, 24.286], [2.489, 7.569, 24.71], [10.133, 9.33, 22.7], [10.133, 5.829, 22.7], [1.978, 8.644, 19.559], [8.105, 9.482, 18.634], [6.148, 0.422, 20.982], [6.763, 9.218, 17.12], [2.161, 5.819, 22.897], [6.728, 2.248, 20.359], [6.299, 7.57, 23.186], [7.284, 6.988, 18.314], [6.298, 0.57, 23.185], [5.44, 7.829, 16.083], [7.412, 5.82, 22.9], [10.18, 7.575, 24.657], [5.371, 5.496, 18.922], [3.634, 2.319, 24.288], [4.884, 2.326, 22.703], [4.929, 4.074, 24.659], [4.93, 0.572, 24.658], [4.883, 5.829, 22.702], [5.346, 9.092, 18.537], [8.203, 6.622, 14.736], [3.127, 10.048, 20.231], [6.11, 2.538, 18.513], [1.824, 3.59, 15.144], [5.59, 3.81, 16.09], [1.766, 2.344, 14.915], [6.398, 5.62, 10.755], [9.166, 9.797, 20.624], [9.065, 4.018, 18.531], [1.542, 1.914, 18.917], [7.312, 2.291, 16.451], [9.602, 6.502, 16.519], [4.828, 4.876, 14.304], [1.011, 3.999, 16.099], [8.72, 7.093, 15.707], [2.657, 2.527, 18.682], [9.393, 1.709, 16.284], [0.062, 9.12, 19.055], [3.381, 3.116, 19.52], [6.523, 0.373, 16.246], [1.404, 6.21, 16.617]]}, "structure_after_r2SCAN": {"cell_angstrom": [10.5, 10.5, 30.0], "elements": "O Si O Si O O O Si Si Si Si O O O O O O O Si O O O O O O O O Si Si O O O Si Si Si Si O O O O O Si O Si Si O O Si O O O Si Si Si O O Si O O O O O O O O O O Si Si O O Si O O O Hf Hf O O O O Hf Hf O O Hf O O O Hf Hf O Hf O O O O O O Hf Hf Hf O Hf Hf O O O O O O O O O Hf Hf Hf O O O O Hf Hf O O O Hf O O Hf O Hf Hf O Hf O O O O Hf O O O O O O O O C O O O Gd C O Gd O Gd O C C O O O O Gd", "tags": "0001110010001000011100110010001011000011000011100001111111001111101111101221112211222212211111211122221112111111111222212222221111212121221222221111111111111111111111", "positions_angstrom": [[5.39, 8.342, 5.919], [2.246, 3.444, 6.003], [2.34, 6.485, 7.987], [2.358, 9.026, 11.634], [9.05, 5.355, 10.716], [6.286, 9.571, 12.896], [1.194, 2.421, 5.286], [0.856, 8.887, 6.502], [7.67, 4.745, 10.153], [4.861, 2.137, 6.618], [2.404, 6.354, 6.358], [0.125, 1.775, 7.611], [9.776, 9.618, 10.362], [1.341, 10.381, 6.064], [5.27, 7.155, 8.235], [6.27, 3.005, 6.63], [5.158, 4.375, 8.478], [3.115, 3.945, 9.753], [1.872, 1.481, 11.277], [5.51, 6.817, 12.973], [3.773, 2.955, 5.711], [7.704, 4.504, 8.514], [8.85, 10.201, 12.731], [3.876, 5.475, 11.661], [3.962, 6.274, 5.99], [1.108, 8.76, 8.099], [2.34, 8.116, 10.269], [6.443, 4.4, 7.482], [5.823, 9.786, 6.533], [7.312, 9.922, 5.944], [7.37, 10.507, 10.56], [1.628, 7.661, 5.763], [2.321, 9.145, 15.768], [6.286, 2.805, 11.762], [0.986, 2.712, 8.591], [5.941, 8.342, 9.09], [6.418, 5.698, 6.49], [5.719, 9.681, 8.162], [0.404, 1.107, 11.896], [0.855, 9.063, 12.293], [4.353, 1.982, 8.169], [0.433, 1.247, 6.107], [5.031, 0.62, 6.06], [8.786, 10.09, 6.497], [10.214, 10.123, 11.856], [5.238, 7.933, 10.545], [3.418, 8.376, 12.625], [1.553, 7.498, 9.001], [9.752, 8.802, 6.234], [9.444, 0.815, 5.645], [1.853, 4.984, 5.668], [2.713, 4.353, 11.252], [0.062, 5.22, 10.188], [5.23, 6.501, 11.388], [2.526, 2.847, 11.927], [2.758, 0.112, 11.38], [7.343, 10.536, 12.198], [5.148, 2.539, 10.609], [0.121, 3.906, 9.238], [8.699, 10.322, 8.112], [7.565, 8.282, 9.301], [5.768, 3.775, 12.906], [3.183, 2.591, 16.908], [0.282, 6.633, 9.456], [1.63, 1.751, 9.704], [2.088, 3.343, 7.602], [1.249, 5.06, 11.305], [8.383, 9.685, 9.551], [4.445, 3.161, 9.275], [7.55, 3.314, 10.892], [6.875, 1.537, 12.634], [5.295, 6.881, 6.633], [9.052, 4.53, 18.984], [7.959, 0.416, 24.088], [7.631, 9.166, 22.275], [0.711, 1.74, 16.217], [4.911, 8.639, 13.866], [8.586, 8.179, 15.636], [10.4, 0.421, 24.037], [5.102, 9.172, 22.078], [1.393, 10.398, 16.196], [4.899, 3.847, 17.477], [1.268, 3.916, 22.563], [2.708, 3.915, 24.09], [5.149, 7.42, 24.037], [9.105, 5.666, 23.663], [6.816, 3.991, 20.412], [7.959, 3.916, 24.092], [2.382, 2.166, 22.276], [0.241, 2.139, 19.918], [4.561, 7.131, 17.547], [0.62, 6.248, 18.049], [7.221, 5.933, 19.517], [2.569, 4.409, 14.187], [2.709, 0.415, 24.09], [3.672, 9.642, 15.052], [6.457, 7.52, 20.431], [8.844, 1.498, 19.678], [7.631, 2.167, 22.276], [3.853, 5.665, 23.664], [3.854, 9.164, 23.663], [6.518, 3.917, 22.565], [1.607, 7.919, 15.009], [0.234, 5.798, 19.939], [5.092, 9.15, 19.98], [2.381, 9.166, 22.275], [2.766, 8.3, 17.207], [1.313, 7.38, 20.48], [3.808, 7.571, 19.391], [10.235, 2.991, 17.914], [0.97, 3.947, 20.419], [3.728, 5.514, 16.561], [8.367, 3.832, 16.973], [0.781, 0.33, 20.424], [9.412, 7.563, 17.65], [1.268, 0.416, 22.564], [9.105, 2.166, 23.665], [10.4, 3.921, 24.034], [10.354, 2.173, 22.079], [9.099, 7.001, 19.753], [7.96, 7.416, 24.089], [1.269, 7.416, 22.562], [9.104, 9.166, 23.664], [2.709, 7.414, 24.088], [10.353, 9.175, 22.078], [10.352, 5.675, 22.078], [2.114, 8.759, 19.186], [8.284, 9.3, 18.044], [6.439, 0.256, 20.398], [6.934, 9.017, 16.604], [2.381, 5.665, 22.275], [6.956, 2.108, 19.809], [6.518, 7.416, 22.564], [7.544, 6.778, 17.733], [6.518, 0.415, 22.563], [5.49, 7.665, 15.674], [7.631, 5.665, 22.277], [10.4, 7.421, 24.034], [5.48, 5.49, 18.469], [3.854, 2.165, 23.665], [5.104, 2.172, 22.081], [5.149, 3.92, 24.036], [5.15, 0.418, 24.036], [5.102, 5.675, 22.08], [5.555, 8.888, 18.036], [8.402, 6.548, 14.048], [3.428, 10.121, 19.668], [6.267, 2.414, 18.017], [1.832, 3.486, 14.692], [5.736, 3.76, 15.73], [1.876, 2.238, 14.472], [6.41, 5.648, 10.665], [9.232, 9.627, 20.056], [9.188, 3.791, 17.894], [1.734, 1.802, 18.376], [7.355, 2.141, 15.569], [9.772, 6.388, 15.857], [4.812, 5.067, 14.237], [0.952, 3.85, 15.605], [8.887, 6.988, 15.058], [2.84, 2.439, 18.155], [9.464, 1.567, 15.623], [0.21, 8.922, 18.525], [3.572, 2.97, 19.045], [6.601, 0.168, 15.742], [1.547, 6.052, 16.027]]}, "run_times": ["melt and quench of 2 cells with the learned potential PET-MAD, 64 runs (166 atoms): 3,452 to 7,091 s each on 4 vCPUs (AMD EPYC).", "r²SCAN relaxation in VASP, 126 runs (166 atoms): 1,033 to 8,499 s each on 16 vCPUs (AMD EPYC, Intel Xeon).", "HSE06 single point in VASP, 4 runs (166 atoms): 1,476 to 3,916 s each on 16 vCPUs (AMD EPYC)."]}